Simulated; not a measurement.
{"material": "TiB₂ on N-terminated diamond(001)", "family": "contacts to diamond", "design": {"semiconductor": "diamond", "face": "(001)", "contact": "TiB2", "termination": "N"}, "name": "TiB₂ on N-terminated diamond(001)", "semiconductor": "diamond", "semiconductor_face": "(001)", "contact": "TiB2", "contact_structure": "AlB₂ type", "contact_space_group": "P6/mmm", "spin": "none, so any magnetic order is left out", "terminating_element": "N", "segregated_element": null, "method": "Periodic cells of alternating semiconductor and contact, each with two interfaces and its own orientation of the contact, which takes the strain. The learned potential PET-MAD chose each cell's endings and arrangement. Our DFT code then relaxed all but the semiconductor's middle in r²SCAN (PAW, 480 eV). A barrier joins r²SCAN's Fermi level to the bulk's HSE06 band edges through the electrostatic potential in that middle, with spin–orbit coupling in the valence edge. It and the interface energy are means of the cell's two interfaces. The interface energy is against the bulk semiconductor and the strained contact, whose strain energy is the learned potential's, at the chemical potentials given, which are in the middle of any range that is left free, and against the pure element for any added atoms. That with no reservoir has each cell at the potentials that favour it least, of those that the two crystals allow. A relaxation has settled once its forces are under 0.12 eV/Å and the next step promises under 0.03 eV, or once they are under 0.35 eV/Å and two steps have gained under 0.03 eV.", "check_against_measurements": {"summary": "This method failed its comparison with measurements on such contacts. Against published hole barriers of 38 contacts on bare or terminated diamond, it was 0.62 eV off (root mean square), and 0.31 eV too high on average. The difference between two contacts or terminations was 0.66 eV off, which ties with the 0.67 eV of predicting none. Compounds and interface energies are unchecked. That comparison came before terminated faces were made to keep their order, and a rerun of most of those cases was no better. The calculated gap is 5.30 eV, against a measured 5.47 (as quoted by Baumann and Nemanich, Journal of Applied Physics 83, 2072, 1998). So these values are this method's, and aren't known to be a real contact's.", "properties": {}}, "notes": ["with one cell, the barrier is that of the arrangement found, and another search could give a different one", "every interface is clean and at 0 K; the search lets the outer 3 to 4 Å of each crystal mix, which for a reactive metal can take up most or all of the contact, as that may be only 11 Å thick", "the search is short and can miss the lowest arrangement, and the barriers have no image lowering or band bending", "the k-mesh is shifted to leave out the zone's centre, so states at a band's very edge aren't sampled; a negative barrier means that the Fermi level lies in the band, and its size is rough", "VASP supplied the band edges' small steps from the k-mesh to the true extrema, and the spin–orbit shift", "each face has one terminating atom for each of its outer atoms, and the search favoured arrangements that keep that layer on it under the contact"], "electron_barrier_eV": 3.45, "hole_barrier_eV": 1.84, "hse06_band_gap_eV": 5.3, "interface_energy_J_per_m2": 2.31, "interface_energy_with_no_reservoir_J_per_m2": 4.08, "values_are": "means over the cells", "cells_without_a_result": 0, "barrier_standard_error_eV": 0.19, "barrier_standard_error_is": "from the difference between a cell's two interfaces", "chemical_potentials_against_the_elements_eV": {"C": 0.0, "Ti": -1.68, "B": -0.84}, "cells": [{"contact_face": "(0001)", "contact_strains_percent": [-0.1, -3.9], "area_angstrom2": 38.0, "formula": "C108B40N12Ti25", "electron_barrier_eV": 3.45, "hole_barrier_eV": 1.84, "interface_energy_J_per_m2": 2.31, "rough_electron_barriers_at_the_semiconductors_upper_and_lower_faces_from_the_field_in_its_middle_eV": [3.26, 3.64], "k_mesh": [6, 4, 1], "largest_force_eV_per_angstrom": 0.224, "relaxation_settled": true, "thickest_mixed_layer_angstrom": 0.0, "contact_atoms": 65, "contact_atoms_over_3.6_angstrom_from_the_semiconductors": 55, "structure_from_the_learned_potential": {"lattice_angstrom": [[-5.035, 0.0, 0.0], [-2.518, -7.553, 0.0], [-0.961, -2.774, 32.882]], "species": ["Ti", "Ti", "Ti", "Ti", "Ti", "B", "B", "B", "B", "B", "B", "B", "B", "B", "B", "Ti", "Ti", "Ti", "Ti", "Ti", "N", "N", "N", "N", "N", "N", "C", "C", "C", "C", "C", "C", "C", "C", "C", "C", "C", "C", "C", "C", "C", "C", "C", "C", "C", "C", "C", "C", "C", "C", "C", "C", "C", "C", "C", "C", "C", "C", "C", "C", "C", "C", "C", "C", "C", "C", "C", "C", "C", "C", "C", "C", "C", "C", "C", "C", "C", "C", "C", "C", "C", "C", "C", "C", "C", "C", "C", "C", "C", "C", "C", "C", "C", "C", "C", "C", "C", "C", "C", "C", "C", "C", "C", "C", "C", "C", "C", "C", "C", "C", "C", "C", "C", "C", "C", "C", "C", "C", "C", "C", "C", "C", "C", "C", "C", "C", "C", "C", "C", "C", "C", "C", "C", "C", "N", "N", "N", "N", "N", "N", "Ti", "Ti", "Ti", "Ti", "Ti", "B", "B", "B", "B", "B", "B", "B", "B", "B", "B", "Ti", "Ti", "Ti", "Ti", "Ti", "B", "B", "B", "B", "B", "B", "B", "B", "B", "B", "Ti", "Ti", "Ti", "Ti", "Ti", "B", "B", "B", "B", "B", "B", "B", "B", "B", "B"], "cartesian_positions_angstrom": [[-5.342, -5.322, -13.667], [-2.815, -6.85, -13.666], [-5.332, -2.307, -13.662], [-2.819, -3.803, -13.65], [-2.818, -0.809, -13.644], [-3.666, -5.324, -12.115], [-1.978, -5.325, -12.075], [-4.487, -6.842, -12.063], [-6.178, -6.846, -12.059], [-1.129, -0.802, -12.054], [-6.174, -3.809, -12.042], [-4.503, -3.802, -12.023], [-4.496, -0.813, -12.016], [-3.668, -2.31, -11.982], [-1.953, -2.305, -11.978], [-5.35, -5.351, -10.496], [-2.779, -0.785, -10.467], [-2.814, -6.757, -10.448], [-2.828, -3.89, -10.434], [-5.358, -2.312, -10.032], [-3.73, -5.447, -9.364], [-1.307, -0.445, -9.18], [-6.336, -3.935, -8.882], [-6.333, -6.382, -8.873], [-3.822, -3.468, -8.768], [-3.816, -1.232, -8.77], [-3.796, -4.806, -8.104], [-1.212, -2.716, -8.057], [-6.303, -5.121, -8.032], [-6.326, -7.554, -8.0], [-1.277, -0.104, -7.942], [-3.755, -2.401, -7.912], [-5.03, -5.037, -7.156], [-2.529, -5.017, -7.155], [-2.47, -2.503, -7.124], [-5.047, -7.553, -7.12], [-2.536, -7.55, -7.115], [-5.039, -2.531, -7.085], [-2.545, -6.283, -6.248], [-5.027, -6.285, -6.249], [-2.504, -3.779, -6.24], [-2.497, -1.263, -6.222], [-5.024, -3.789, -6.221], [-5.066, -1.268, -6.207], [-3.78, -6.294, -5.343], [-6.296, -6.284, -5.361], [-3.778, -1.265, -5.344], [-3.768, -3.786, -5.343], [-6.288, -3.78, -5.342], [-1.269, -1.246, -5.323], [-6.296, -5.033, -4.453], [-6.295, -7.55, -4.461], [-3.774, -5.038, -4.45], [-3.775, -2.524, -4.456], [-3.777, -7.549, -4.442], [-1.259, -2.517, -4.453], [-5.036, -5.036, -3.561], [-5.036, -2.518, -3.561], [-2.518, -5.036, -3.561], [-2.518, -2.518, -3.561], [-2.518, 0.0, -3.561], [0.0, 0.0, -3.561], [-5.036, -3.777, -2.67], [-5.036, -1.259, -2.67], [-2.518, -3.777, -2.67], [-2.518, -1.259, -2.67], [-5.036, -6.294, -2.67], [-2.518, -6.294, -2.67], [-3.777, -6.294, -1.78], [-3.777, -3.777, -1.78], [-6.294, -6.294, -1.78], [-6.294, -3.777, -1.78], [-1.259, -1.259, -1.78], [-3.777, -1.259, -1.78], [-3.777, -5.036, -0.89], [-3.777, -2.518, -0.89], [-6.294, -5.036, -0.89], [-1.259, -2.518, -0.89], [-1.259, 0.0, -0.89], [-3.777, 0.0, -0.89], [-2.518, -7.553, 0.0], [-2.518, -5.036, 0.0], [-5.036, -7.553, 0.0], [-5.036, -5.036, 0.0], [-5.036, -2.518, 0.0], [-2.518, -2.518, 0.0], [-2.518, -6.294, 0.89], [-2.518, -3.777, 0.89], [-5.036, -6.294, 0.89], [-5.036, -3.777, 0.89], [-5.036, -1.259, 0.89], [-2.518, -1.259, 0.89], [-3.777, -1.259, 1.78], [-6.294, -6.294, 1.78], [-1.259, -1.259, 1.78], [-3.777, -6.294, 1.78], [-3.777, -3.777, 1.78], [-1.259, -3.777, 1.78], [-6.294, -7.553, 2.67], [-6.294, -5.036, 2.67], [-3.777, -7.553, 2.67], [-3.777, -5.036, 2.67], [-3.777, -2.518, 2.67], [-1.259, -2.518, 2.67], [-2.518, -2.518, 3.561], [-5.036, -7.553, 3.561], [-5.036, -2.518, 3.561], [-2.518, -7.553, 3.561], [-2.518, -5.036, 3.561], [-5.036, -5.036, 3.561], [-5.038, -3.775, 4.446], [-2.514, -3.778, 4.447], [-5.036, -6.298, 4.446], [-2.516, -6.296, 4.446], [-2.521, -1.258, 4.454], [-5.04, -1.255, 4.453], [-6.293, -3.774, 5.339], [-3.776, -3.774, 5.332], [-6.295, -6.301, 5.34], [-3.78, -1.262, 5.342], [-3.775, -6.288, 5.332], [-1.263, -1.249, 5.348], [-3.776, -5.032, 6.212], [-6.295, -5.036, 6.213], [-3.781, -7.532, 6.233], [-1.264, -2.512, 6.223], [-3.78, -0.007, 6.231], [-3.782, -2.525, 6.229], [-2.522, -5.031, 7.104], [-5.031, -5.032, 7.104], [-5.044, -2.524, 7.118], [-5.042, -7.547, 7.121], [-7.554, -7.548, 7.122], [-2.519, -2.521, 7.119], [-5.037, -6.273, 7.965], [-2.522, -1.26, 7.964], [-5.039, -1.264, 7.963], [-2.528, -6.272, 7.965], [-5.028, -3.796, 7.969], [-2.534, -3.793, 7.97], [-6.302, -5.086, 9.41], [-1.266, -1.97, 9.511], [-3.784, -0.644, 9.525], [-3.784, -6.525, 9.566], [-3.784, -3.619, 9.575], [-2.109, -0.542, 11.111], [-0.422, -0.542, 11.112], [-2.926, -5.08, 11.113], [-4.641, -5.08, 11.113], [-2.938, -2.067, 11.114], [-4.629, -2.067, 11.114], [-7.134, -6.594, 11.122], [-5.468, -6.594, 11.123], [-2.098, -3.568, 11.128], [-5.469, -3.568, 11.13], [-3.783, -6.591, 12.725], [-3.783, -3.572, 12.726], [-3.782, -0.551, 12.728], [-1.265, -2.058, 12.73], [-6.3, -5.082, 12.737], [-2.108, -0.548, 14.361], [-7.144, -6.592, 14.361], [-4.625, -5.081, 14.362], [-2.108, -3.57, 14.362], [-4.625, -2.06, 14.362], [-0.421, -0.548, 14.361], [-5.456, -6.592, 14.361], [-2.939, -5.081, 14.362], [-5.456, -3.57, 14.362], [-2.939, -2.06, 14.362], [-1.263, -2.06, 15.979], [-3.781, -0.549, 15.979], [-3.781, -6.59, 15.979], [-6.299, -5.081, 15.98], [-3.781, -3.572, 15.979], [-2.107, -0.548, 17.59], [-7.143, -6.59, 17.594], [-4.623, -5.08, 17.597], [-2.107, -3.57, 17.594], [-4.623, -2.06, 17.592], [-0.421, -0.548, 17.59], [-5.454, -6.591, 17.596], [-2.937, -5.08, 17.598], [-5.454, -3.571, 17.596], [-2.937, -2.06, 17.593]]}, "structure_relaxed_in_r2scan": {"lattice_angstrom": [[-5.035, 0.0, 0.0], [-2.518, -7.553, 0.0], [-0.931, -2.748, 32.907]], "species": ["Ti", "Ti", "Ti", "Ti", "Ti", "B", "B", "B", "B", "B", "B", "B", "B", "B", "B", "Ti", "Ti", "Ti", "Ti", "Ti", "N", "N", "N", "N", "N", "N", "C", "C", "C", "C", "C", "C", "C", "C", "C", "C", "C", "C", "C", "C", "C", "C", "C", "C", "C", "C", "C", "C", "C", "C", "C", "C", "C", "C", "C", "C", "C", "C", "C", "C", "C", "C", "C", "C", "C", "C", "C", "C", "C", "C", "C", "C", "C", "C", "C", "C", "C", "C", "C", "C", "C", "C", "C", "C", "C", "C", "C", "C", "C", "C", "C", "C", "C", "C", "C", "C", "C", "C", "C", "C", "C", "C", "C", "C", "C", "C", "C", "C", "C", "C", "C", "C", "C", "C", "C", "C", "C", "C", "C", "C", "C", "C", "C", "C", "C", "C", "C", "C", "C", "C", "C", "C", "C", "C", "N", "N", "N", "N", "N", "N", "Ti", "Ti", "Ti", "Ti", "Ti", "B", "B", "B", "B", "B", "B", "B", "B", "B", "B", "Ti", "Ti", "Ti", "Ti", "Ti", "B", "B", "B", "B", "B", "B", "B", "B", "B", "B", "Ti", "Ti", "Ti", "Ti", "Ti", "B", "B", "B", "B", "B", "B", "B", "B", "B", "B"], "cartesian_positions_angstrom": [[-5.37, -5.322, -13.664], [-2.843, -6.863, -13.665], [-5.364, -2.313, -13.646], [-2.847, -3.81, -13.656], [-2.849, -0.823, -13.631], [-3.7, -5.335, -12.1], [-2.009, -5.331, -12.046], [-4.516, -6.847, -12.054], [-6.216, -6.851, -12.059], [-1.166, -0.81, -12.044], [-6.203, -3.817, -12.033], [-4.53, -3.811, -12.0], [-4.532, -0.82, -11.99], [-3.694, -2.318, -11.966], [-1.981, -2.318, -11.933], [-5.362, -5.387, -10.501], [-2.834, -0.76, -10.461], [-2.859, -6.768, -10.434], [-2.862, -3.91, -10.422], [-5.388, -2.284, -9.985], [-3.762, -5.475, -9.348], [-1.302, -0.527, -9.186], [-6.339, -3.929, -8.885], [-6.346, -6.385, -8.876], [-3.846, -3.488, -8.751], [-3.835, -1.253, -8.765], [-3.815, -4.809, -8.1], [-1.193, -2.72, -8.044], [-6.325, -5.117, -8.039], [-6.324, -7.568, -7.998], [-1.273, -0.097, -7.968], [-3.742, -2.412, -7.903], [-5.049, -5.032, -7.157], [-2.545, -5.014, -7.158], [-2.456, -2.502, -7.126], [-5.039, -7.548, -7.128], [-2.543, -7.558, -7.121], [-5.031, -2.537, -7.078], [-2.552, -6.284, -6.256], [-5.027, -6.285, -6.256], [-2.502, -3.773, -6.232], [-2.483, -1.261, -6.222], [-5.027, -3.786, -6.214], [-5.058, -1.272, -6.211], [-3.783, -6.291, -5.346], [-6.301, -6.286, -5.368], [-3.773, -1.261, -5.346], [-3.768, -3.789, -5.335], [-6.287, -3.785, -5.333], [-1.256, -1.249, -5.318], [-6.297, -5.042, -4.453], [-6.295, -7.549, -4.462], [-3.774, -5.04, -4.448], [-3.775, -2.52, -4.453], [-3.778, -7.547, -4.444], [-1.259, -2.521, -4.444], [-5.036, -5.036, -3.561], [-5.036, -2.518, -3.561], [-2.518, -5.036, -3.561], [-2.518, -2.518, -3.561], [-2.518, 0.0, -3.561], [0.0, 0.0, -3.561], [-5.036, -3.777, -2.67], [-5.036, -1.259, -2.67], [-2.518, -3.777, -2.67], [-2.518, -1.259, -2.67], [-5.036, -6.294, -2.67], [-2.518, -6.294, -2.67], [-3.777, -6.294, -1.78], [-3.777, -3.777, -1.78], [-6.294, -6.294, -1.78], [-6.294, -3.777, -1.78], [-1.259, -1.259, -1.78], [-3.777, -1.259, -1.78], [-3.777, -5.036, -0.89], [-3.777, -2.518, -0.89], [-6.294, -5.036, -0.89], [-1.259, -2.518, -0.89], [-1.259, 0.0, -0.89], [-3.777, 0.0, -0.89], [-2.518, -7.553, 0.0], [-2.518, -5.036, 0.0], [-5.036, -7.553, 0.0], [-5.036, -5.036, 0.0], [-5.036, -2.518, 0.0], [-2.518, -2.518, 0.0], [-2.518, -6.294, 0.89], [-2.518, -3.777, 0.89], [-5.036, -6.294, 0.89], [-5.036, -3.777, 0.89], [-5.036, -1.259, 0.89], [-2.518, -1.259, 0.89], [-3.777, -1.259, 1.78], [-6.294, -6.294, 1.78], [-1.259, -1.259, 1.78], [-3.777, -6.294, 1.78], [-3.777, -3.777, 1.78], [-1.259, -3.777, 1.78], [-6.294, -7.553, 2.67], [-6.294, -5.036, 2.67], [-3.777, -7.553, 2.67], [-3.777, -5.036, 2.67], [-3.777, -2.518, 2.67], [-1.259, -2.518, 2.67], [-2.518, -2.518, 3.561], [-5.036, -7.553, 3.561], [-5.036, -2.518, 3.561], [-2.518, -7.553, 3.561], [-2.518, -5.036, 3.561], [-5.036, -5.036, 3.561], [-5.035, -3.774, 4.448], [-2.516, -3.775, 4.448], [-5.036, -6.297, 4.448], [-2.516, -6.297, 4.449], [-2.518, -1.259, 4.454], [-5.035, -1.259, 4.454], [-6.293, -3.775, 5.342], [-3.775, -3.778, 5.335], [-6.293, -6.298, 5.343], [-3.776, -1.261, 5.349], [-3.776, -6.292, 5.335], [-1.259, -1.253, 5.348], [-3.776, -5.035, 6.218], [-6.294, -5.036, 6.225], [-3.778, -7.542, 6.237], [-1.26, -2.514, 6.236], [-3.777, -0.004, 6.24], [-3.777, -2.527, 6.234], [-2.528, -5.034, 7.111], [-5.025, -5.033, 7.11], [-5.035, -2.524, 7.129], [-5.034, -7.547, 7.133], [-7.556, -7.548, 7.132], [-2.521, -2.523, 7.131], [-5.038, -6.268, 7.973], [-2.518, -1.259, 7.984], [-5.036, -1.262, 7.983], [-2.515, -6.272, 7.972], [-5.039, -3.795, 7.969], [-2.517, -3.799, 7.973], [-6.297, -5.069, 9.47], [-1.26, -1.96, 9.542], [-3.78, -0.612, 9.546], [-3.776, -6.542, 9.571], [-3.781, -3.576, 9.574], [-2.108, -0.529, 11.126], [-0.414, -0.527, 11.128], [-2.92, -5.061, 11.1], [-4.637, -5.064, 11.099], [-2.931, -2.044, 11.125], [-4.627, -2.046, 11.126], [-7.136, -6.573, 11.125], [-5.455, -6.574, 11.129], [-2.102, -3.551, 11.132], [-5.457, -3.552, 11.128], [-3.779, -6.574, 12.752], [-3.779, -3.552, 12.752], [-3.779, -0.528, 12.743], [-1.261, -2.044, 12.742], [-6.297, -5.063, 12.734], [-2.106, -0.531, 14.374], [-7.141, -6.574, 14.373], [-4.624, -5.063, 14.372], [-2.106, -3.552, 14.375], [-4.624, -2.042, 14.374], [-0.417, -0.53, 14.375], [-5.452, -6.573, 14.376], [-2.934, -5.063, 14.373], [-5.452, -3.552, 14.375], [-2.934, -2.042, 14.375], [-1.261, -2.045, 16.002], [-3.78, -0.528, 16.0], [-3.78, -6.574, 15.998], [-6.296, -5.063, 16.005], [-3.779, -3.553, 16.0], [-2.106, -0.53, 17.619], [-7.142, -6.573, 17.625], [-4.624, -5.063, 17.623], [-2.106, -3.553, 17.626], [-4.623, -2.044, 17.621], [-0.418, -0.53, 17.627], [-5.452, -6.573, 17.629], [-2.934, -5.062, 17.628], [-5.451, -3.554, 17.63], [-2.935, -2.043, 17.625]]}}], "notes_on_the_results": {"notes": ["the search could add or remove atoms at the chemical potentials given, as if from a reservoir, and the interface energy includes what that gained; had the two crystals been their only source, with pure elements left over, the same cells would give 4.08 J/m², or less if those elements reacted in turn"]}, "run_times": ["structure search with the learned potential PET-MAD, 3 runs (185 to 251 atoms): 1,742 to 2,425 s each on 16 vCPUs (AMD EPYC).", "r²SCAN relaxation in our DFT code (185 atoms): 458 s on 16 vCPUs (AMD EPYC).", "r²SCAN single point in our DFT code (185 atoms): 439 s on 16 vCPUs (Intel Xeon)."]}